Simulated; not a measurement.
{"formula": "Cu3Co(OH)6Cl2", "space_group": "C2/m", "property": "a calculation that gave no result", "of": {"calculation": "Bader's analysis"}, "method": {"name": "Bader's analysis, for the crystal as relaxed in r²SCAN+U (U = 3 eV on Cu and 2.3 eV on Co)", "program": "dft"}, "notes": ["The remaining notes are on the crystal's structure and ground state.", "In our tests on ten oxides and oxychlorides of divalent Cu, the gap in r²SCAN with a U missed measured ones by 0.4 eV on average, and was from 1.0 too narrow to 0.4 too wide.", "r²SCAN+U can choose the wrong magnetic order, or give one to a crystal that really has none.", "Where Cu is beyond divalent, the gap and the moments can be false: r²SCAN with a U gave both to LaCuO₃, whose films are paramagnetic metals (Wang et al., arXiv:2504.07369, 2025).", "With a U, an order of the d orbitals can distort a crystal far more than it really does."], "structure": {"cell": {"a": 10.129, "b": 6.873, "c": 6.098, "beta": 116.78}, "sites": [["Cu", "2a", 0, 0, 0], ["Cu", "4f", 0.25, 0.25, 0.5], ["Co", "2c", 0, 0, 0.5], ["O", "4i", 0.2348, 0, 0.6462], ["O", "8j", 0.0417, 0.1904, 0.2679], ["H", "4i", 0.2803, 0, 0.8252], ["H", "8j", 0.0246, 0.3022, 0.7794], ["Cl", "4i", 0.3075, 0, 0.1893]], "relaxed_in": "r²SCAN+U (U = 3 eV on Cu and 2.3 eV on Co)", "starting_structure": "a calculated one from the Open Quantum Materials Database"}, "ground_state": {"method": "r²SCAN+U", "program": "dft", "energy_above_hull_meV_per_atom": 0, "magnetic_order": "antiferromagnetic"}, "notes_on_the_results": {"notes": ["The DFT code has no result, since this run didn't finish.", "The remaining notes are on the crystal's structure and ground state.", "The crystal's structure is within 0.1 Å of space group R-3m.", "The crystal's relaxation began in space group R-3m with 18 atoms in the primitive cell, and didn't keep that symmetry."]}, "run_times": {"this_calculation": ["r²SCAN+U single point with Bader charges, stopped by an error, 3 runs (36 atoms, 128 k-points, spin-polarised): 4.3 to 11 min each on 16 vCPUs (Intel Xeon), summing to 21 min."]}}